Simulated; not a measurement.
{"step": "CH2C(O)CHNCH2O* → CH2NCHC(CH2)O* + O*", "face": "Cu(111)", "about": "Part of a network of reactions for the thermal atomic layer deposition of Cu on itself. The slab was cut from the crystal at rev-vdW-DF2's lattice (a = 3.608 Å), and is 6.2 Å thick, with its lowest 50% of atoms held. In rev-vdW-DF2's tests of this slab with Cl, CO and an adatom, a finer k-mesh than the energies' moved an energy of adsorption by up to 0.02 eV (1.4%), a wider cell (where the site was the same) by 0.03 eV (2.2%), and more held layers by 0.04 eV (3.0%), where the percentages are of those energies' mean size.", "method": "Plane-wave PAW DFT in our DFT code. rev-vdW-DF2 made the structures and vibrations, from starts that learned potentials proposed, and r²SCAN+rVV10, optB88-vdW and RPBE are single points on those structures. optB88-vdW is close kin to rev-vdW-DF2, so their agreement shows little, and RPBE has no dispersion, so it binds large fragments too weakly. A star marks what is adsorbed. Each fragment is alone in its cell on a clean face, where a film that grows is crowded and rough. Energies are electronic, with no zero-point energy unless they say so. The slab is Cu64, with its lowest 32 atoms held, in a cell of 0.90 nm² by 22.5 Å, with a dipole correction. Its k-mesh is 2×2 shifted for structures and 4×4 shifted for energies, which are extrapolated from a Gaussian smearing of 0.2 eV. Each energy had a search for lower electronic states. rev-vdW-DF2's also tested for a magnet, and the other methods have spin only where it found one. Wavenumbers are with the slab held still, so by the reduced mass the stretch of a bond to one of its atoms is too low, by up to about half where that atom is much the lighter. Reactants and products are each at their lowest found, and apart, from runs that aren't among those timed here. Atoms count as bonded within 1.22 times the sum of their covalent radii plus 0.1 Å, and hollows of different stacking aren't told apart.", "search": "The learned potential PET-MAD began 18 scans and 40 guesses with the bonds half made, and refined the lowest, which it also tried at 24 other places. Another learned potential climbed from 32 copies of the lowest tops. DFT tried 3 of the lowest paths, and a lower one may exist. Moves between sites and conformers are taken to be faster than the step. One calculator jumped between all these structures, which is the likely cause of any warning on its trajectory's energy.", "known_errors": ["Against 15 barriers of small molecules on Ru, Rh, Ir and NiAl, derived from measurements (three are those of functionals that match molecular beams, one of them RPBE), the mean absolute error was 0.41 eV (46% of the mean size) in rev-vdW-DF2, 0.50 (55%) in r²SCAN+rVV10, 0.35 (39%) in optB88-vdW and 0.16 (18%) in RPBE. On average rev-vdW-DF2 put the 7 from the gas 0.56 eV (77%) too low, the 5 splittings on the surface 0.29 eV (31%) too low and the 3 recombinations 0.28 eV (22%) too high. In rev-vdW-DF2, 29 differences between them of over 0.2 eV (0.87 on average) were 58% off, and 86% had the right sign. So rev-vdW-DF2 missed our pass mark (0.2 eV and 25%, with differences under 50% off and 85% right in sign). RPBE met it. Trends between faces are barely tested. No measured case had a halogen, a precursor or a large ligand, or was on Mo or a silicide.", "A random 162 steps were searched again on PET-MAD alone, about three times as hard and from another seed. In rev-vdW-DF2 its top was over 0.1 eV lower (about 14% of a typical barrier) in 24, and that much higher in 11. Only 10 of the lower ones were converged saddles that lead to the products, and those were at most 0.5 eV lower.", "As a test of the program alone, VASP made r²SCAN+rVV10 single points on the same structures for 1099 steps of smaller fragments without spin. Its barriers differed from our DFT code's by a mean 0.004 eV (0.6% of their mean size), and by at most 0.03."], "outcome": "The top is a saddle that was converged on DFT's forces, with a negative curvature along its mode. DFT relaxations from its two sides gave the structures before and after it. Those could stop at 0.05 eV/Å, so either may be a shelf and no true minimum.", "top_above_the_reactants_eV": {"rev-vdW-DF2": 0.84, "r²SCAN+rVV10": 0.79, "optB88-vdW": 0.9, "RPBE": 1.16, "range": "0.37 eV, 40% of their mean size (0.11 eV without RPBE)"}, "reaction_energy_eV": {"rev-vdW-DF2": 0.61, "r²SCAN+rVV10": 0.44, "optB88-vdW": 0.68, "RPBE": 0.92, "range": "0.48 eV, 72% of their mean size (0.24 eV without RPBE)", "signs": "agree"}, "rates": {"about": "By transition-state theory, at kT/h over the highest in free energy of the top and the two sides, with no tunnelling, diffusion or count of equivalent paths. Where two fragments meet, a constant is per site, and is to be multiplied by both coverages. The adsorbate's atoms vibrate harmonically on a rigid slab, with imaginary modes and those under 50 cm⁻¹ raised to that, which understates the entropy of what is loosely bound.", "°C": [200, 300, 400], "forward": {"rev-vdW-DF2_zero_point_change_to_the_top_eV": -0.09, "rev-vdW-DF2_prefactor_over_the_top_at_300_°C_per_s": "2.0e+12", "log10_rate_constant_per_s": {"rev-vdW-DF2": [4.3, 5.7, 6.7], "r²SCAN+rVV10": [4.8, 6.1, 7.1], "optB88-vdW": [3.6, 5.2, 6.3], "RPBE": [0.9, 2.9, 4.3], "range": [3.9, 3.2, 2.8], "range_without_RPBE": [1.2, 0.9, 0.8]}}, "backward": {"rev-vdW-DF2_zero_point_change_to_the_top_eV": 0.01, "rev-vdW-DF2_prefactor_over_the_top_at_300_°C_per_s": "4.4e+12", "log10_rate_constant_per_s": {"rev-vdW-DF2": [10.1, 10.6, 10.9], "r²SCAN+rVV10": [8.7, 9.4, 9.9], "optB88-vdW": [10.2, 10.7, 11.0], "RPBE": [10.0, 10.5, 10.8], "range": [1.5, 1.3, 1.1], "range_without_RPBE": [1.5, 1.3, 1.1]}}}, "in_rev-vdW-DF2": {"apart": {"CH2C(O)CHNCH2O*": "O to 3 Cu; N to 1 Cu; O to 2 Cu", "CH2NCHC(CH2)O*": "C to 1 Cu (×3); N to 1 Cu; O to 1 Cu", "O*": "O to 3 Cu"}, "along_the_path": {"before": {"eV_against_the_top_on_the_structures_mesh": -0.55, "parting_C9–O12_Å": 1.4, "bonded": "C to 1 Cu (×2); O to 1 Cu; N to 1 Cu; O to 2 Cu"}, "top": {"eV_against_the_top_on_the_structures_mesh": 0.0, "parting_C9–O12_Å": 1.92, "bonded": "C to 1 Cu (×2); O to 1 Cu; N to 1 Cu; O to 3 Cu"}, "after": {"eV_against_the_top_on_the_structures_mesh": -0.19, "parting_C9–O12_Å": 2.72, "bonded": "C to 1 Cu (×3); O to 1 Cu; N to 1 Cu; O to 3 Cu"}}, "at_the_top": {"bonds_to_the_slab_Å": {"C1–Cu(s)": [2.07], "O5–Cu(s)": [2.0], "C6–Cu(s)": [2.13], "N8–Cu(s)": [2.06], "O12–Cu(s)": [1.93, 1.95, 2.0]}, "own_bonds_Å": {"C1–C4": 1.44, "C4–O5": 1.3, "C4–C6": 1.48, "C6–N8": 1.4, "N8–C9": 1.33}, "bader_charge_e": -1.54, "bader_charges_e": {"C1": -0.18, "C4": 0.68, "O5": -1.11, "C6": 0.25, "N8": -1.15, "C9": 0.66, "O12": -0.94}, "work_function_eV": {"clean": 5.02, "with_it": 4.61}, "d_band_centre_of_the_bonded_atoms_when_clean_eV": -2.44, "largest_move_of_a_slab_atom_Å": 0.17, "wavenumbers_cm-1": "361i 59 108 133 210 256 281 318 325 335 370 434 446 520 541 603 719 759 853 864 891 981 1034 1041 1180 1199 1263 1326 1350 1408 1464 2965 2984 3020 3106 3109", "structure_Å": "C1 0.00 0.00 2.12; H2 0.66 -0.82 2.43; H3 0.25 0.98 2.52; C4 -1.39 -0.36 2.04; O5 -1.76 -1.61 1.99; C6 -2.43 0.69 2.04; H7 -3.35 0.42 2.58; N8 -2.02 2.03 2.06; C9 -2.81 2.94 2.63; H10 -2.37 3.92 2.84; H11 -3.64 2.62 3.27; O12 -3.90 3.68 1.22; Cu(s) -0.08 0.16 0.05; Cu(s) -1.50 -2.14 0.08; Cu(s) -2.79 0.17 0.00; Cu(s) -1.39 2.40 0.14; Cu(s) -2.69 4.61 0.00; Cu(s) -5.32 4.55 0.12; Cu(s) -4.11 2.27 -0.08"}}, "run_times": ["a search for a fragment's poses with the learned potential PET-MAD (76 atoms): 537 s on 16 vCPUs (Intel Xeon).", "a search for a step's saddles with the learned potential PET-MAD (76 atoms): 480 s on 16 vCPUs (Intel Xeon).", "rev-vdW-DF2 search for a saddle and its ends in our DFT code, with the learned potential PET-MAD choosing the steps (76 atoms): 715 s on 16 vCPUs (AMD EPYC).", "rev-vdW-DF2 relaxation of a slab in our DFT code (64 atoms): 33 s on 16 vCPUs (AMD EPYC).", "rev-vdW-DF2 single point on a slab in our DFT code, with a search for lower electronic states, 3 runs (64 to 76 atoms): 61 to 956 s each on 16 vCPUs (AMD EPYC, Intel Xeon).", "r²SCAN+rVV10 single point on a slab in our DFT code, with a search for lower electronic states, 2 runs (64 to 76 atoms): 156 to 230 s each on 16 vCPUs (AMD EPYC).", "optB88-vdW single point on a slab in our DFT code, with a search for lower electronic states, 2 runs (64 to 76 atoms): 51 to 90 s each on 16 vCPUs (AMD EPYC, Intel Xeon).", "RPBE single point on a slab in our DFT code, with a search for lower electronic states, 2 runs (64 to 76 atoms): 42 to 57 s each on 16 vCPUs (AMD EPYC).", "searches for saddles and their ends with a learned potential, and not DFT (76 atoms): 14 s on one shared H100.", "rev-vdW-DF2 force constants of an adsorbate by finite differences in our DFT code, 2 runs (76 atoms): 1,366 to 1,599 s each on 16 vCPUs (Intel Xeon)."]}